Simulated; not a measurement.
{"formula": "ZrCr2", "space_group": "Cmcm", "property": "electric field gradients and quadrupole couplings", "method": {"name": "r²SCAN", "program": "dft", "known_error": "In our tests on 74 crystals, none a known magnet or with a U, 83 quadrupole couplings lay typically 10% from the measured ones, but small ones can be far off, and in four salts with nearly degenerate d orbitals Fe's Mössbauer splittings were mostly 1.6 to 3 times too large."}, "notes": ["The gradients are for atoms at rest. Vzz is the tensor's principal value of largest size. A coupling is the size of eQVzz/h, for the isotope's tabulated quadrupole moment Q (Stone, IAEA, INDC(NDS)-0833, 2021). A site's number counts its element's sites in the structure's order.", "The gradients are those of the magnetic state, whose order, uneven filling of the orbitals or slight distortion can give a site a gradient or an asymmetry that the structure's symmetry forbids. Where it makes a site's atoms differ, the largest is given. An NQR line leaves out the hyperfine field of that order, which would split it.", "The remaining notes are on the crystal's structure and ground state.", "r²SCAN puts the magnetic metals Cr, Fe and Co too low in energy beside many of their compounds, so one that has been made can seem unstable, most of all where that element is among its competing phases.", "r²SCAN can give a metal moments that are too large, or that the real one lacks, and can choose the wrong order.", "r²SCAN's large moments on Cr made several metals' volumes over 5% too large in our tests."], "caution": "Some of these results are doubtful; see the notes after them.", "values": {"sites": {"Zr1": {"Vzz_1e21_V_per_m2": 2.36, "asymmetry": 0.65, "isotope": "91Zr", "quadrupole_coupling_size_MHz": 10.0, "highest_NQR_line_MHz": 2.81}, "Zr2": {"Vzz_1e21_V_per_m2": -1.89, "asymmetry": 0.96, "isotope": "91Zr", "quadrupole_coupling_size_MHz": 8.06, "highest_NQR_line_MHz": 2.15}, "Cr1": {"Vzz_1e21_V_per_m2": -2.24, "asymmetry": 0.83, "Vzz_axis": "towards a neighbouring Cr", "isotope": "53Cr", "quadrupole_coupling_size_MHz": 8.12, "highest_NQR_line_MHz": 4.51}, "Cr2": {"Vzz_1e21_V_per_m2": 2.12, "asymmetry": 0.53, "Vzz_axis": "along b", "isotope": "53Cr", "quadrupole_coupling_size_MHz": 7.7, "highest_NQR_line_MHz": 4.02}, "Cr3": {"Vzz_1e21_V_per_m2": -2.45, "asymmetry": 0.62, "Vzz_axis": "towards a neighbouring Cr", "isotope": "53Cr", "quadrupole_coupling_size_MHz": 8.9, "highest_NQR_line_MHz": 4.72}, "Cr4": {"Vzz_1e21_V_per_m2": 2.46, "asymmetry": 0.68, "Vzz_axis": "at 66° to its shortest bond (to Cr)", "isotope": "53Cr", "quadrupole_coupling_size_MHz": 8.91, "highest_NQR_line_MHz": 4.78}, "Cr5": {"Vzz_1e21_V_per_m2": -2.19, "asymmetry": 0.83, "Vzz_axis": "along a (towards a neighbouring Cr)", "isotope": "53Cr", "quadrupole_coupling_size_MHz": 7.94, "highest_NQR_line_MHz": 4.4}}}, "structure": {"cell": {"a": 5.386, "b": 8.686, "c": 17.063}, "sites": [["Zr", "8f", 0, 0.1458, 0.1559], ["Zr", "8f", 0, 0.4851, 0.0934], ["Cr", "4a", 0, 0, 0], ["Cr", "4c", 0, 0.6316, 0.25], ["Cr", "8d", 0.25, 0.25, 0], ["Cr", "8f", 0, 0.1862, 0.6245], ["Cr", "8g", 0.2488, 0.8899, 0.25]], "relaxed_in": "r²SCAN", "starting_structure": "a calculated one from the Materials Project"}, "ground_state": {"method": "r²SCAN", "program": "dft", "energy_above_hull_meV_per_atom": 127, "magnetic_order": "ferrimagnetic"}, "notes_on_the_results": {"notes": ["By Löwdin's projections, Cr1's d orbitals hold 5.09 electrons, and dxy + dx²−y² − (dxz + dyz)/2 − dz² is −0.02, with z along the axis of Vzz; Cr3's d orbitals hold 5.08 electrons, and dxy + dx²−y² − (dxz + dyz)/2 − dz² is −0.03, with z along the axis of Vzz; Cr4's d orbitals hold 5.08 electrons, and dxy + dx²−y² − (dxz + dyz)/2 − dz² is +0.02, with z along the axis of Vzz. These counts move charge from anions to cations, so they compare only between sites with like neighbours, and to about 0.03 electron. A positive imbalance makes Vzz more positive, but uneven p orbitals, which aren't counted, often outweigh it.", "At Zr1 and Zr2, a coarser mesh of k-points may change the gradient by up to a quarter, or by 0.04 × 10²¹ V/m² where it is small.", "Where the asymmetry is near 1, Vzz's sign and axis say little.", "The remaining notes are on the crystal's structure and ground state.", "The crystal's relaxation began in space group P6_3/mmc with 24 atoms in the primitive cell, and didn't keep that symmetry.", "Another structure of this formula, one from the Materials Project in space group I4_1/amd, lies 8 meV per atom below the crystal.", "A non-collinear magnetic order, of which none was calculated, is likely to be lower."]}, "run_times": {"this_property": ["r²SCAN single point with electric field gradients, 2 runs (24 atoms, spin-polarised): 1.9 min (300 k-points) and 4.2 min (480 k-points) on 16 vCPUs (AMD EPYC).", "r²SCAN single point (24 atoms, 300 k-points, spin-polarised): 2.5 min on 16 vCPUs (AMD EPYC).", "Together these used 2.3 vCPU-hours."]}}